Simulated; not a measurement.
{"formula": "Sc2RuZnC", "space_group": "P4/mmm", "property": "orbital make-up of the electronic states", "method": {"name": "r²SCAN, with Löwdin's projections of the states", "program": "our DFT code", "known_error": "In our tests on 61 crystals, our DFT code and VASP agreed within 0.05 eV on a centre and 1 point on a share nine times in ten, but another choice of orbitals often changes a share by 10 to 60% of itself, and typically moves a centre by 0.1 eV, or by 0.3 for an early metal's d and 0.7 for a metal's p."}, "notes": ["Our DFT code projects the states on free atoms' orbitals, made orthogonal by Löwdin's method, and our own script averages over energy, so counts and shares are approximate.", "A shell's centre is the mean energy of the middle 80% of its filled states, over all its element's atoms, and its marks are the means around their 10% and 90% points. Its count includes its share of the bonds, so a formally empty shell has one too.", "In our tests against measurement (in arXiv:1505.05245 and arXiv:2007.11150), r²SCAN put the d states of Zn and Cd 1.6 to 3.2 eV too high.", "Energies are from the Fermi level, and states are counted down to −12 eV, or −17 for Sc 3d, Zn 3d and C 2p. A shell may have gaps between its marks, so its centre is a mean and needn't be a level. Weight in a distant band can pull a mark far out, and the centre too.", "Densities of states are of both spins, and are converged to about 5%, except beside narrow peaks and in dips. Those at the Fermi level are averaged over about 0.1 eV, so beside a steep edge they take in its tail.", "The rest of the states lies in shells that aren't named, such as most elements' outer s, or in no orbital, as between the atoms. Most metals' empty p shells aren't projected on, so their neighbours' counts and shares take in part of that weight.", "The d shell of Sc is wide enough to take in part of the neighbours' states, so its weight in the filled states and at the Fermi level can be too high."], "structure": {"cell": {"a": 4.54, "c": 3.852}, "sites": [["Sc", "2e", 0, 0.5, 0.5], ["Ru", "1a", 0, 0, 0], ["Zn", "1c", 0.5, 0.5, 0], ["C", "1b", 0, 0, 0.5]], "relaxed_in": "r²SCAN", "starting_structure": "a calculated one from the Alexandria database"}, "values": {"filled_shells": {"Sc 3d": {"electrons_per_atom": 1.9, "centre_eV": -2.32, "lower_mark_eV": -6.3, "upper_mark_eV": -0.6}, "Ru 4d": {"electrons_per_atom": 7.1, "centre_eV": -2.8, "lower_mark_eV": -5.5, "upper_mark_eV": -1.3}, "Zn 3d": {"electrons_per_atom": 10.0, "centre_eV": -7.27, "lower_mark_eV": -7.3, "upper_mark_eV": -7.2}, "C 2p": {"electrons_per_atom": 3.4, "centre_eV": -4.09, "lower_mark_eV": -6.1, "upper_mark_eV": -1.5}}, "states_at_the_fermi_level_per_eV_per_atom": 0.24, "mean_states_per_eV_per_atom_in_ranges_from_the_fermi_level": {"−1.5 to 0 eV": 0.45, "−0.3 to 0 eV": 0.21, "0 to 0.3 eV": 0.42, "0 to 1.5 eV": 0.67}, "shares_at_the_fermi_level_percent": {"Sc 3d": 52, "Ru 4d": 22, "C 2p": 5, "the rest": 20}, "states_at_the_fermi_level_per_eV_per_atom_of_its_element": {"Sc 3d": 0.32, "Ru 4d": 0.27, "Zn 3d": 0.005, "C 2p": 0.058}}, "ground_state": {"method": "r²SCAN", "program": "our DFT code", "energy_above_hull_meV_per_atom": 29, "magnetic_order": "none"}, "notes_on_the_results": {"notes": ["Within 1.5 eV of the Fermi level the density of states, per eV and atom and averaged over about 0.1 eV, is highest (1.46) at the upper end of that range. Within 1.5 eV of the Fermi level it is lowest (0.20) at −0.25 eV."]}, "run_times": {"this_property": ["Our DFT code, r²SCAN single point with density of states (5 atoms, 576 k-points, 3,825-point k-mesh for the density of states): 23 s on 4 vCPUs (AMD EPYC)."]}}